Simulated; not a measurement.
{"reaction": "SeH(OEt) → SeH + OEt", "what": "Loss of OEt from ethoxohydridoselenium as a radical, in the gas", "ligands": {"OEt": "ethoxo"}, "about": "Each species is calculated as one uncharged molecule in vacuum, in its lowest form found, whatever its form in a real solid, liquid or vapour. Molecules are chosen to fill series, and some have never been made.", "series": ["Loss of OEt from MH(OEt) as a radical, in the gas", "Loss of X from SeHX as a radical, in the gas", "Loss of OEt from Se(OEt)Z as a radical, in the gas"], "method": {"program": "The DFT code, in Gaussian basis sets, with all electrons and scalar relativity (X2C).", "structures": "Shapes, conformers and spins were searched with the learned potential OrbMol-v2. The lowest few of each spin were then relaxed in PBE0-D3(BJ), which also gave the harmonic vibrations. That used x2c-TZVPPall on C and H, and the energies' basis on other atoms.", "energies": "Single points on those structures, each with a search for lower electronic states, in x2c-TZVPPall (quadruple zeta from K on) with added diffuse functions, and with no counterpoise correction. Open shells are unrestricted, and so is a singlet where that lowers it. Each species has the spin that is lowest in ωB97M-V, which is the main method. ωB97M(2) is a double hybrid.", "CCSD(T)": "On restricted Hartree–Fock orbitals, in x2c-TZVPPall, plus MP2's change on going to x2c-QZVPPall with added diffuse functions. Hf to Hg instead have cc-pwCVTZ-PP and cc-pwCVQZ-PP, with core potentials. The valence is correlated, with any shells just under it, and the rest is frozen. It isn't extrapolated to a complete basis.", "thermal_terms": "An ideal gas at 1 bar, of rigid rotors with PBE0-D3(BJ)'s unscaled harmonic vibrations. The entropy of modes under about 100 cm⁻¹ is damped by Grimme's formula. Only one conformer counts, so entropies and free energies of floppy molecules are rough. All the methods share these terms, and the spin–orbit shift.", "charges_and_bond_orders": "Intrinsic charges and spin populations come from the DFT code's own form of intrinsic atomic orbitals, and bond orders are Wiberg–Mayer indices in similar orbitals.", "spin_orbit_coupling": "Only degenerate radicals' first-order lowering is counted, from their PBE0 orbitals, or for a free atom from the DFT code's built-in PBE atom."}, "check_against_measurements": "This reaction counts as unchecked, as the check had too few cases like it. On 36 measured main-group bond enthalpies (nearly all to H, halogens or alkyls, and none of them to Ga or In), ωB97M-V is off by a mean of 10 kJ/mol (3.1%), and passes the marks that were set beforehand.", "check_of_the_search": "Of 139 random reactions that were searched again, with 2.5 times the effort and other random starts, 0 of 263 species and 2 of 32 saddles came out over 4 kJ/mol lower. The largest fall in a barrier was 41 kJ/mol (13%). The reaction enthalpies moved by a mean of 0.1 kJ/mol (0.04%). That leaves out 1 whose repeat hadn't ended.", "products_less_reactants": {"enthalpy_at_298_K_kJ_per_mol": {"ωB97M-V": 206.1, "PBE0-D3(BJ)": 201.1, "r²SCAN-D4": 195.6, "ωB97M(2)": 220.3, "CCSD(T)": 217.0}, "agreement": "The 5 values agree on its sign. They span 25 kJ/mol, or 12% of ωB97M-V's.", "its_parts_kJ_per_mol": {"ωB97M-V electronic energy": 232.2, "spin–orbit shift": -10.6, "PBE0-D3(BJ) zero-point energy": -20.4, "heating to 298 K": 4.9}, "PBE0-D3(BJ)_entropy_at_298_K_J_per_mol_K": 155, "ωB97M-V_Gibbs_energy_at_1_bar_kJ_per_mol": {"298 K": 160, "500 K": 128, "700 K": 96}, "D3(BJ)_dispersion's_part_of_PBE0's_value_kJ_per_mol": 6.2}, "the_broken_bond_in_PBE0-D3(BJ)": {"ligand": "OEt", "distances_Å": {"Se–O": 1.791}, "bond_order": 0.89, "relaxed_force_constant_N_per_m": 351, "ligand's_intrinsic_charge_e": -0.32, "ligand's_Bader_charge_e": -0.47, "electronic_energy_to_part_the_unrelaxed_fragments_kJ_per_mol": 238, "their_relaxation_afterwards_kJ_per_mol": {"the rest": 0, "the ligand": -11}}, "ceilings_on_the_rate": {"method": "A rough ceiling, as no path was searched: the equilibrium constant, times the rate at which the two products would rejoin if every collision of hard spheres 5 Å across did so, and at most kT/h. A barrier to rejoining, a change of spin or the need to line up makes the real rate lower, perhaps by powers of ten. It's the forward rate alone, in the high-pressure limit, so a small molecule at a reactor's pressure can be far slower, and a surface far faster. The rates aren't checked against measurements, and an error of 10 kJ/mol changes one 8-fold at 300 °C. The methods share their entropies, whose error can be tenfold too, and isn't in the spread.", "200 °C": {"log10_of_the_rate_per_s": {"ωB97M-V": -4.8, "PBE0-D3(BJ)": -4.2, "r²SCAN-D4": -3.6, "ωB97M(2)": -6.3, "CCSD(T)": -6.0}, "spread_across_methods_in_powers_of_ten": 2.7, "in_ωB97M-V": {"set_by": "the products' parting", "ΔH_kJ_per_mol": 207, "log10_of_the_prefactor_of_exp(−ΔH/RT)_per_s": 18.1}}, "300 °C": {"log10_of_the_rate_per_s": {"ωB97M-V": -0.8, "PBE0-D3(BJ)": -0.3, "r²SCAN-D4": 0.2, "ωB97M(2)": -2.1, "CCSD(T)": -1.8}, "spread_across_methods_in_powers_of_ten": 2.2, "in_ωB97M-V": {"set_by": "the products' parting", "ΔH_kJ_per_mol": 207, "log10_of_the_prefactor_of_exp(−ΔH/RT)_per_s": 18.0}}, "400 °C": {"log10_of_the_rate_per_s": {"ωB97M-V": 2.0, "PBE0-D3(BJ)": 2.4, "r²SCAN-D4": 2.8, "ωB97M(2)": 0.9, "CCSD(T)": 1.1}, "spread_across_methods_in_powers_of_ten": 1.9, "in_ωB97M-V": {"set_by": "the products' parting", "ΔH_kJ_per_mol": 207, "log10_of_the_prefactor_of_exp(−ΔH/RT)_per_s": 18.0}}}, "species": [{"species": "SeH(OEt)", "name": "ethoxohydridoselenium", "formula": "C2H6OSe", "spin": "singlet", "starts_relaxed": {"by the learned potential": 32, "by DFT, until clearly higher": 3}, "in_PBE0-D3(BJ)": {"bonds_to_the_centre": [{"ligand": "H", "count": 1, "distances_Å": {"Se–H": 1.477}, "bond_order": 0.96, "relaxed_force_constant_N_per_m": 323, "ligand's_intrinsic_charge_e": 0.06}, {"ligand": "OEt", "count": 1, "distances_Å": {"Se–O": 1.791}, "bond_order": 0.89, "relaxed_force_constant_N_per_m": 351, "ligand's_intrinsic_charge_e": -0.32}], "angles_degrees": {"H–Se–O": [97]}, "centre's_charge_e": {"intrinsic": 0.27, "Bader": 0.58}, "dipole_moment_D": 1.42, "highest_filled_level_eV": -6.72, "orbital_gap_eV": 5.59, "zero_point_energy_kJ_per_mol": 204.1, "entropy_at_298_K_J_per_mol_K": 329, "strongest_harmonic_infrared_bands_[cm⁻¹,km/mol]": [[1081, 74], [1138, 53], [2354, 33], [3056, 39], [3139, 39]], "atoms_Å": "Se 0.000 0.000 0.000; H 0.885 0.235 -1.159; C -3.303 -0.711 -2.206; C -1.932 -0.981 -1.638; O -1.550 0.163 -0.884; H -3.632 -1.564 -2.803; H -3.290 0.172 -2.845; H -4.026 -0.549 -1.406; H -1.205 -1.153 -2.441; H -1.936 -1.869 -0.997"}}, {"species": "SeH", "name": "selenium monohydride", "formula": "HSe", "spin": "doublet", "⟨S²⟩_in_ωB97M-V": 0.753, "starts_relaxed": {"by the learned potential": 8, "by DFT, until clearly higher": 1}, "in_PBE0-D3(BJ)": {"bonds_to_the_centre": [{"ligand": "H", "count": 1, "distances_Å": {"Se–H": 1.468}, "bond_order": 0.99, "relaxed_force_constant_N_per_m": 346, "ligand's_intrinsic_charge_e": 0.09}], "centre's_charge_e": {"intrinsic": -0.09, "Bader": 0.09}, "centre's_intrinsic_spin_population": 1.02, "dipole_moment_D": 0.48, "highest_filled_level_eV": -6.99, "orbital_gap_eV": 2.6, "zero_point_energy_kJ_per_mol": 14.5, "entropy_at_298_K_J_per_mol_K": 205, "strongest_harmonic_infrared_bands_[cm⁻¹,km/mol]": [[2429, 10]], "atoms_Å": "Se 0.000 0.000 0.000; H -0.220 0.365 1.405"}}, {"species": "OEt", "name": "ethoxyl radical", "formula": "C2H5O", "smiles": "CC[O]", "spin": "doublet", "⟨S²⟩_in_ωB97M-V": 0.754}], "run_times": ["search over shapes, conformers and spins, with the learned potential OrbMol-v2, 3 runs (2 to 10 atoms): 12 to 65 s each on 4 vCPUs (AMD EPYC, Intel Xeon).", "PBE0-D3(BJ) relaxations and vibrations, in the DFT code, 3 runs (2 to 10 atoms): 8 to 155 s each on 4 vCPUs (AMD EPYC).", "single points in four functionals, with PBE0's charges and bond orders, in the DFT code, 3 runs (2 to 10 atoms): 10 to 77 s each on 4 vCPUs (AMD EPYC).", "CCSD(T) in a triple-zeta basis, and MP2 in a quadruple-zeta one, in the DFT code, 2 runs (8 to 10 atoms): 27 to 42 s each on 8 vCPUs (AMD EPYC).", "CCSD(T) in a triple-zeta basis, and MP2 in a quadruple-zeta one, in the DFT code (2 atoms): 4 s on 4 vCPUs (AMD EPYC).", "PBE0-D3(BJ) single points of the two unrelaxed fragments, in the DFT code (8 atoms): 13 s on 4 vCPUs (AMD EPYC)."]}